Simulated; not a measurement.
{"formula": "K3LuV2O8", "space_group": "P-3m1", "property": "quasiparticle band gap", "method": {"name": "G₀W₀ from r²SCAN with the DFT code's correction for the incomplete basis and the self-energy's off-diagonal terms, without phonons or spin–orbit coupling, but for the values that name the coupling", "program": "The DFT code, with the basis correction and the off-diagonal terms from", "known_error": "In our tests on 28 compounds of Ti, V or Cr, G₀W₀ from r²SCAN with the basis correction and the self-energy's diagonal alone missed 9 measured band gaps by 0.3 eV on average (by 6% in the median) and by 0.9 at worst, and was too wide in 7 and too narrow in 2. It lay from 0.27 eV below to 2.61 eV above the 19 measured optical gaps, which excitons can lower, and differed from them by 32% in the median. Spin–orbit coupling was included in 24 of those tests. This record also has the off-diagonal terms, which usually narrow the gaps of Lu's oxides. With them, we have no test against measurement on like compounds."}, "notes": ["For the gap with spin–orbit coupling, each band edge is moved as the coupling moves it in r²SCAN.", "r²SCAN puts lutetium's filled 4f level too high, so the change that the coupling makes there may be far too large.", "Excitons absorb light below this gap: by some tens of meV in a covalent semiconductor, by up to several tenths of an eV in an oxide, and by 1 to 4 eV where molecular ions or separate groups, such as NO₂⁻ or VO₄³⁻, hold them."], "structure": {"cell": {"a": 5.866, "c": 7.486}, "sites": [["K", "1a", 0, 0, 0], ["K", "2d", "1/3", "2/3", 0.3179], ["Lu", "1b", 0, 0, 0.5], ["V", "2d", "1/3", "2/3", 0.7573], ["O", "2d", "1/3", "2/3", 0.9769], ["O", "6i", 0.1736, 0.8264, 0.6752]], "relaxed_in": "r²SCAN", "starting_structure": "a measured one from the Crystallography Open Database"}, "values": {"band_gap_eV": 5.77, "gap_type": "indirect", "valence_top_at": "M", "conduction_bottom_at": "Γ", "least_direct_gap_eV": 5.89, "least_direct_gap_at": "Γ", "numerical_error_eV": 0.25, "quasiparticle_weight_at_valence_top": 0.75, "quasiparticle_weight_at_conduction_bottom": 0.76, "gap_between_the_same_states_in_r²SCAN_eV": 3.8, "gap_between_the_same_states_with_bare_exchange_eV": 15.7, "band_gap_with_spin_orbit_eV": 5.75, "least_direct_gap_with_spin_orbit_eV": 5.81}, "ground_state": {"method": "r²SCAN", "program": "dft", "energy_above_hull_meV_per_atom": 0, "band_gap_eV": 3.8, "magnetic_order": "none"}, "notes_on_the_results": {"notes": ["On 36 k-points, with the screening and the empty bands cut off at 100 eV, G₀W₀'s gap is an unconverged 6.03 eV between the two states that form the edges with the basis correction, but before the bands mix. Extrapolating the mesh, from 18 and 36 points, changes that by −0.01 eV. The DFT code's own correction for the incomplete basis, taken from two further runs on that finer mesh, one without it and one with it and with the program's own choice of bands and screening cutoff, changes it by −0.26 eV. The self-energy's off-diagonal terms, which let the bands mix, are from one more run on that mesh, and change the gap by 0.00 eV. The numerical error is about ±0.25 eV, mostly from the basis. The basis's share of that error isn't measured for this crystal, but is taken as 40% of the correction, and at least 0.25 eV. That of the mixing isn't estimated, and is left out.", "Where r²SCAN mixes Lu's filled 4f levels into the valence top, the off-diagonal terms can undo part of that and raise the top, though no second code has checked by how much.", "The weights Z, the gaps between the same states and any remark on the bands' order are for the states before they mix.", "The compact d and f levels of Lu and V converge very slowly with the basis in GW, so where they form a band edge, the gap rests on the DFT code's correction for that basis, and may be off by a few tenths of an eV. Its accuracy isn't established for Lu and V, where the error may be larger.", "The quasiparticle equation is linearised, but for the off-diagonal terms' effect, which is the difference between its roots with and without them. The weights Z are from the runs without the basis correction.", "The DFT code gives the quasiparticle levels and their correction for the basis, and our own scripts extrapolate them in k-points and interpolate them onto a denser mesh of k-points."]}, "run_times": {"this_property": ["G₀W₀@r²SCAN quasiparticle energies with their ground state (14 atoms, 18 k-points, 570 bands, 100 eV screening cutoff): 31 s on 4 vCPUs (AMD EPYC).", "G₀W₀@r²SCAN quasiparticle energies with their ground state (14 atoms, 36 k-points, 570 bands, 100 eV screening cutoff): 19 s on 16 vCPUs (AMD EPYC).", "r²SCAN single point with band energies (14 atoms, 48 k-points, bands at 7 k-points): 7 s on 4 vCPUs (AMD EPYC).", "G₀W₀@r²SCAN quasiparticle energies without the basis correction, with their ground state (14 atoms, 36 k-points, 570 bands, 100 eV screening cutoff): 44 s on 4 vCPUs (Intel Xeon).", "G₀W₀@r²SCAN quasiparticle energies with the basis correction, with their ground state (14 atoms, 36 k-points, 384 bands, 100 eV screening cutoff): 49 s on 4 vCPUs (Intel Xeon).", "G₀W₀@r²SCAN quasiparticle energies with the basis correction and off-diagonal terms, with their ground state (14 atoms, 36 k-points, 384 bands, 100 eV screening cutoff): 1.8 min on 4 vCPUs (Intel Xeon).", "r²SCAN+SOC single point with band energies (14 atoms, 48 k-points, with a search for the band edges over many further k-points): 10 s on 16 vCPUs (AMD EPYC).", "Together these used 24 vCPU-minutes."]}}